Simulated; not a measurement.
{"formula": "SrZrCl6", "space_group": "R-3", "property": "electric field gradients and quadrupole couplings", "method": {"name": "r²SCAN+rVV10", "program": "dft", "known_error": "In our tests on 74 crystals, 83 quadrupole couplings of various elements lay typically 10% from the measured ones, and within 25% four times in five, though small ones can be far off."}, "notes": ["The gradients are for atoms at rest. Vzz is the tensor's principal value of largest size. A coupling is the size of eQVzz/h, for the isotope's tabulated quadrupole moment Q (Stone, IAEA, INDC(NDS)-0833, 2021).", "The remaining notes are on the crystal's structure and ground state.", "The gap of a halide in r²SCAN+rVV10 is typically 25 to 35% too narrow, by our tests."], "structure": {"cell": {"a": 6.51, "c": 18.296}, "sites": [["Sr", "3a", 0, 0, 0], ["Zr", "3b", 0, 0, 0.5], ["Cl", "18f", 0.0308, 0.3257, 0.4226]], "relaxed_in": "r²SCAN+rVV10", "starting_structure": "a calculated one from the Alexandria database"}, "values": {"sites": {"Sr": {"Vzz_1e21_V_per_m2": 0.116, "asymmetry": 0.0, "isotope": "87Sr", "quadrupole_coupling_size_MHz": 0.853, "highest_NQR_line_MHz": 0.142}, "Zr": {"Vzz_1e21_V_per_m2": -0.172, "asymmetry": 0.0, "isotope": "91Zr", "quadrupole_coupling_size_MHz": 0.731, "highest_NQR_line_MHz": 0.219}, "Cl": {"Vzz_1e21_V_per_m2": 6.71, "asymmetry": 0.28, "Vzz_axis": "towards a neighbouring Zr", "isotope": "35Cl", "quadrupole_coupling_size_MHz": 13.3, "highest_NQR_line_MHz": 6.71}}}, "ground_state": {"method": "r²SCAN+rVV10", "program": "dft", "energy_above_hull_meV_per_atom": 17, "magnetic_order": "none"}, "notes_on_the_results": {"notes": ["By Löwdin's projections, Cl's p orbital along the axis of Vzz holds 1.73 electrons, and the two across it 1.85 each on average. These counts move charge from anions to cations, so they compare only between sites with like neighbours, and to about 0.03 electron. In our tests an imbalance of under 0.2 electron followed the gradient poorly."]}, "run_times": {"this_property": ["r²SCAN+rVV10 single point with electric field gradients (8 atoms, 200 k-points): 24 s on 4 vCPUs (Intel Xeon).", "r²SCAN+rVV10 single point (8 atoms, 200 k-points): 22 s on 4 vCPUs (Intel Xeon).", "Together these used 3.1 vCPU-minutes."]}}